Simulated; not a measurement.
{"material": "amorphous In₈Ga₅Te₈₇", "nominal_atomic_percent": {"Ga": 5.0, "In": 8.0, "Te": 87.0}, "how_its_cells_were_made": "A learned potential (a NEP) cooled 6 melts of about 100 atoms (starting temperature 1200 K) at 0.7 K/ps, under 0.3 GPa, and another, PET-MAD, annealed them. VASP, in r²SCAN+rVV10 without spin, then relaxed each glass's atoms and volume at 0 K. The melts were cooled under a load, which was chosen to bring six trial glasses near their measured densities. So fast a quench leaves more disorder than a real glass has, and the composition may really crystallise or unmix.", "cell": "Number 5 of 6. One cell's values scatter about the glass's.", "atoms_in_the_cell": {"Ga": 5, "In": 9, "Te": 89}, "structure": {"method": "A learned potential's quench, last relaxed in r²SCAN+rVV10 by our DFT code.", "cubic_cell_side_angstrom": 15.514, "positions_angstrom": {"Ga": [[11.76, 9.76, 3.95], [4.31, 7.64, 12.77], [11.79, 8.46, 13.34], [8.87, 13.65, 13.69], [0.99, 5.33, 1.88]], "In": [[13.13, 5.88, 3.46], [14.63, 9.07, 1.0], [8.7, 9.35, 6.2], [14.99, 9.28, 5.46], [12.92, 6.78, 10.07], [11.08, 2.67, 10.91], [7.94, 0.68, 10.89], [5.07, 3.64, 13.73], [11.83, 13.65, 11.95]], "Te": [[0.9, 9.65, 14.41], [15.05, 11.33, 7.48], [3.06, 14.99, 0.56], [8.84, 11.0, 14.16], [14.68, 0.53, 15.23], [9.67, 1.61, 8.65], [13.75, 2.13, 11.14], [10.43, 10.06, 11.76], [7.5, 13.68, 7.73], [12.58, 7.73, 5.53], [10.31, 2.98, 4.92], [0.48, 14.58, 4.93], [10.37, 8.75, 1.96], [3.91, 8.89, 9.23], [3.7, 1.44, 12.56], [6.33, 10.81, 12.95], [9.11, 8.11, 8.68], [1.35, 13.02, 1.41], [0.1, 14.25, 12.52], [7.62, 2.4, 4.86], [14.24, 6.3, 0.82], [5.47, 8.91, 14.76], [5.0, 5.94, 3.86], [1.49, 7.28, 8.36], [8.24, 6.96, 14.27], [9.96, 5.56, 7.9], [2.85, 9.54, 11.68], [5.81, 7.04, 10.67], [10.49, 5.49, 10.78], [1.59, 15.28, 9.03], [14.68, 9.94, 10.14], [14.05, 2.03, 3.56], [13.0, 13.8, 0.88], [1.35, 2.73, 7.2], [10.9, 6.03, 13.98], [6.6, 3.14, 0.51], [2.56, 9.26, 2.89], [2.29, 11.61, 7.35], [14.24, 4.29, 12.92], [8.91, 15.27, 1.73], [10.96, 15.27, 14.33], [3.0, 5.59, 13.74], [7.64, 11.79, 3.49], [7.19, 4.74, 12.07], [13.45, 13.47, 5.32], [14.71, 5.2, 8.63], [6.69, 3.16, 9.76], [3.06, 6.95, 1.42], [6.49, 5.2, 6.14], [5.58, 14.93, 12.1], [13.84, 12.31, 13.43], [5.47, 12.44, 1.98], [10.84, 4.47, 2.63], [2.91, 11.02, 0.16], [8.67, 7.43, 4.08], [4.21, 0.63, 9.08], [6.81, 14.93, 14.65], [0.73, 2.68, 13.88], [11.42, 15.1, 7.78], [13.32, 14.75, 9.79], [1.57, 5.82, 10.89], [12.24, 15.07, 3.34], [5.98, 10.04, 6.34], [9.75, 12.61, 1.81], [1.8, 7.83, 5.24], [9.38, 1.92, 13.07], [10.52, 11.36, 5.59], [7.03, 5.78, 1.05], [3.95, 2.89, 3.26], [12.72, 3.9, 7.02], [1.77, 13.0, 10.6], [4.89, 15.17, 2.63], [6.21, 8.55, 3.44], [14.34, 1.56, 6.92], [2.16, 12.41, 4.63], [0.0, 4.62, 4.24], [2.85, 1.35, 5.31], [11.99, 9.3, 9.16], [3.73, 4.32, 9.8], [13.02, 2.44, 1.0], [6.66, 11.27, 8.8], [7.85, 15.11, 4.32], [12.12, 10.03, 15.4], [9.09, 13.51, 11.05], [14.19, 7.96, 12.32], [5.27, 14.95, 6.78], [3.87, 5.56, 7.26], [2.04, 3.04, 1.11], [14.13, 10.78, 3.18]]}}, "density": {"method": "The volume that VASP's r²SCAN+rVV10 gave after the learned potential's quench.", "known_error": "It was about 4% under the measured density in 32 chalcogenide glasses and films.", "g_per_cm3": 5.67}, "thermal_conductivity": {"method": "Calculated by the harmonic theory of Allen and Feldman, in r²SCAN+rVV10 without spin, by our plane-wave PAW DFT code. That relaxed the cell's atoms again at its volume, to 0.003 eV/Å, and found its force constants by perturbation theory, at 420 eV and Γ. They were interpolated to 4×4×4 wavevectors. The long-ranged forces of the Born charges are left out in this cell, where the filled and empty levels at that k-point, which may be a defect's, lie within 0.5 eV, and the levels there are smeared by 0.05 eV. A mode's diffusivity sums its couplings to the others by the heat flux, and we gave that sum's delta function a Gaussian's standard deviation of 0.25 meV, which is four spacings of the lower half of the modes. The modes have Bose–Einstein statistics, and the structure is frozen at every temperature. Anharmonicity, the long free paths of sound waves, any electrons' heat and a film's interfaces are left out.", "known_error": "It usually reads low, and it failed its check on changes. For about 35 chalcogenide glasses and films at room temperature, it gave a median of about 0.75 of the measured value, and 0.6 to 1.15 for eight in ten. Most bulk selenides read about 0.7, as did Ge₂Sb₂Te₅, the best-measured film, while one laboratory's films and two Te-rich glasses mostly read high. It followed the changes among bulk Ge–Ga–Se glasses, but among like tellurides it did worse than assuming none. Other temperatures are unchecked, and many such glasses soften or crystallise below 600 K.", "at_300_k_w_per_m_k": 0.127, "along_x_y_and_z_at_300_k_w_per_m_k": [0.122, 0.132, 0.128], "by_temperature_w_per_m_k": {"100 K": 0.121, "150 K": 0.125, "200 K": 0.126, "250 K": 0.127, "300 K": 0.127, "400 K": 0.128, "500 K": 0.128, "600 K": 0.128}}, "run_times": ["r²SCAN+rVV10 relaxation, perturbation theory and Allen–Feldman sums in our DFT code (103 atoms): 6,172 s on 16 vCPUs (AMD EPYC)."]}